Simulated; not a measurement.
{"material": "amorphous La₄₄Ta₂₅Si₂₁Hf₁₀ oxide", "family": "amorphous high-κ oxides", "design": {"base": "La", "second": "Si", "second_percent": 21, "third": "Ta", "third_percent": 25, "fourth": "Hf", "fourth_percent": 10, "nitrogen": 0}, "nominal_atomic_percent": {"Hf": 3.44, "La": 15.15, "O": 65.58, "Si": 7.23, "Ta": 8.61}, "method": "One cell of this glass, which learned potentials quenched from the melt and DFT then relaxed. One cell's values scatter about the glass's. Springs kept the hot anions from pairing. So fast a quench leaves more disorder than a real glass has, and the composition may really crystallise or unmix. VASP then calculated the cells in r²SCAN+rVV10 at one k-point, without spin. A cell counts as relaxed if no force is over 0.15 eV/Å. A learned potential proposes how the ions follow a strain or a field, and directions in which it slides are pinned. That can leave one cell's modulus a fifth too high. The moduli are Voigt's averages, an upper bound. Neighbours are counted within 1.32 times the cation's usual distance to its three nearest anions, and their means are over the cations. The mean bond length averages each kind of bond's median. The formation energy is from the elements' crystals and molecules, whose runs had their own cutoff and k-meshes, with no correction. The electrons' responses are plain r²SCAN's. The spectrum is of independent electrons on a finer mesh, with the empty bands raised by HSE06's shift. Tauc's line is fitted where α is 30,000 to 200,000 per cm, and no gap is given where it ends well below the cells' lowest transitions. The index is at 633 nm, from ε∞ in a finite field, with that spectrum's dispersion.", "check_against_measurements": {"summary": "Against measurements on dense films and bulk glasses of oxides and oxynitrides, this method's mean error, and its root-mean-square error in a change, were: density 1% low and 5% (45 cases); Young's modulus 18% low and 21% (29 cases); index 1% high and 3% (34 cases); dielectric constant κ 3% low and 37% (76 cases); Tauc gap 13% low and 23% (31 cases, and 1 with no value). Over amorphous materials of all sorts, they were 1% high and 2% for 50 bond lengths, and 1% high and 13% for 53 coordination numbers. No formation energy or thermal conductivity was compared.", "properties": {"density": {"bar": "met", "least_change_taken_as_resolved": "12%"}, "Young's modulus": {"bar": "missed, with an error in a change of 21% (23% among films), against a bar of 11% and 64% for predicting no change", "least_change_taken_as_resolved": "26%"}, "refractive index": {"bar": "missed, with an error in a change of 4.1% among films, against a bar of 3.5% and 19% for predicting no change", "least_change_taken_as_resolved": "7%"}, "dielectric constant κ": {"bar": "missed, with an error in a change of 37% (45% among films), against a bar of 15% and 90% for predicting no change", "least_change_taken_as_resolved": "57%"}, "Tauc gap": {"bar": "missed, with an error in a change of 23%, against a bar of 9% and 39% for predicting no change", "least_change_taken_as_resolved": "26%"}, "mean bond length": {"bar": "missed, with an error in a change of 2.7% among films, against a bar of 2% and 22% for predicting no change", "least_change_taken_as_resolved": "4%"}, "mean coordination number": {"bar": "missed, with an error in a change of 13% (15% among films), against a bar of 10% and 69% for predicting no change", "least_change_taken_as_resolved": "17%"}}}, "known_limit": "In the comparison with measurements, five of nine films with much La or Zr had a calculated κ of 1.6 to 1.8 times the measured one, though two of LaLuO₃ had a third too little. So a rise in κ that comes from adding either may not be real.", "atoms_in_the_cell": {"Hf": 3, "La": 15, "O": 65, "Si": 7, "Ta": 9}, "density_g_per_cm3": 6.363, "youngs_modulus_gpa": 77.086, "mean_coordination": 6.206, "mean_bond_length_angstrom": 2.237, "formation_energy_ev_per_atom": -3.453, "static_dielectric_constant": 15.69, "refractive_index": 1.954, "tauc_gap_ev": 5.112, "bulk_modulus_gpa": 73.043, "shear_modulus_gpa": 29.109, "electronic_dielectric_constant": 3.711, "hse06_gap_between_levels_at_gamma_ev": 5.427, "failures": [], "structure_from_the_learned_potential": {"cubic_cell_side_angstrom": 11.348, "positions_angstrom": {"Hf": [[8.589, 4.032, 2.509], [6.585, 2.453, 0.415], [8.392, 9.859, 1.331]], "La": [[10.536, 1.186, 3.022], [10.628, 3.18, 11.159], [9.871, 4.757, 7.351], [1.806, 3.954, 2.502], [5.1, 5.746, 0.993], [5.299, 5.241, 6.642], [3.376, 3.311, 9.565], [10.526, 7.04, 2.017], [11.334, 9.162, 6.621], [5.107, 10.34, 3.0], [8.084, 0.657, 8.384], [2.396, 0.48, 4.732], [3.23, 7.359, 8.758], [6.06, 8.983, 6.812], [5.399, 10.584, 10.596]], "O": [[9.122, 4.679, 9.747], [0.938, 4.352, 9.755], [3.603, 5.201, 8.209], [9.812, 7.08, 10.656], [7.241, 6.5, 10.578], [10.249, 11.223, 4.924], [0.694, 3.26, 6.954], [4.097, 7.479, 6.348], [9.704, 2.393, 7.854], [0.962, 2.497, 4.453], [6.959, 9.286, 4.271], [8.922, 5.377, 0.924], [3.671, 10.971, 1.172], [6.907, 6.975, 5.617], [10.631, 7.002, 8.03], [6.076, 6.769, 2.888], [1.509, 1.586, 9.024], [8.462, 8.094, 2.194], [1.433, 10.675, 10.603], [3.585, 0.68, 10.096], [4.948, 7.611, 10.628], [8.317, 10.153, 6.601], [10.83, 5.54, 5.495], [3.145, 2.607, 5.922], [8.522, 2.655, 0.846], [3.649, 8.26, 3.294], [9.594, 8.49, 4.65], [5.908, 11.347, 7.595], [7.164, 1.68, 6.239], [6.706, 1.206, 10.24], [1.313, 0.295, 2.404], [1.01, 7.022, 10.104], [8.782, 10.77, 10.876], [4.108, 4.385, 2.725], [5.709, 1.443, 1.934], [11.066, 0.885, 0.423], [8.595, 11.03, 2.908], [3.281, 2.045, 3.013], [3.418, 0.45, 7.207], [1.748, 9.38, 8.049], [4.215, 9.925, 5.302], [5.325, 3.78, 11.013], [10.813, 9.129, 9.444], [2.018, 4.802, 5.134], [7.754, 4.278, 6.444], [2.055, 2.419, 0.496], [4.052, 9.702, 8.904], [10.577, 3.413, 2.256], [6.569, 3.846, 2.154], [8.733, 5.811, 3.513], [5.88, 6.924, 8.282], [0.909, 6.241, 3.355], [0.74, 0.27, 6.683], [0.457, 5.312, 0.756], [8.485, 2.846, 4.196], [6.893, 9.006, 9.365], [1.485, 7.286, 5.779], [4.994, 1.098, 4.644], [6.44, 9.836, 1.206], [5.936, 3.494, 4.838], [10.507, 9.425, 0.927], [10.484, 0.272, 8.993], [2.922, 5.475, 11.129], [1.559, 9.644, 4.894], [5.152, 2.86, 7.734]], "Si": [[6.295, 7.551, 9.715], [7.444, 3.068, 5.434], [1.719, 3.295, 5.684], [10.884, 7.536, 9.504], [0.887, 6.017, 4.963], [1.352, 5.525, 10.778], [8.723, 5.854, 10.746]], "Ta": [[10.696, 10.61, 10.756], [7.498, 7.264, 3.862], [2.645, 10.97, 8.728], [3.056, 8.445, 4.999], [2.1, 0.531, 0.703], [5.094, 1.393, 6.621], [8.753, 10.113, 4.763], [0.104, 1.538, 7.83], [5.0, 2.735, 3.22]]}}, "structure_relaxed_by_dft": {"cubic_cell_side_angstrom": 11.269, "positions_angstrom": {"Hf": [[8.564, 4.01, 2.482], [6.559, 2.477, 0.387], [8.323, 9.781, 1.328]], "La": [[10.447, 1.19, 3.008], [10.617, 3.143, 11.061], [9.787, 4.746, 7.29], [1.783, 3.927, 2.487], [5.06, 5.771, 1.027], [5.28, 5.188, 6.572], [3.358, 3.3, 9.493], [10.494, 7.044, 1.978], [11.221, 9.083, 6.553], [5.071, 10.248, 2.971], [8.003, 0.652, 8.328], [2.364, 0.443, 4.677], [3.199, 7.29, 8.675], [6.017, 8.918, 6.791], [5.324, 10.52, 10.542]], "O": [[9.033, 4.63, 9.683], [0.906, 4.374, 9.634], [3.549, 5.134, 8.09], [9.709, 7.058, 10.567], [7.153, 6.447, 10.534], [10.229, 11.104, 4.894], [0.764, 3.263, 6.928], [4.093, 7.394, 6.258], [9.62, 2.389, 7.728], [0.972, 2.466, 4.445], [6.895, 9.21, 4.311], [8.863, 5.368, 0.941], [3.608, 10.829, 1.18], [6.972, 6.907, 5.684], [10.53, 6.969, 7.95], [6.07, 6.66, 2.975], [1.468, 1.6, 8.997], [8.394, 8.024, 2.21], [1.404, 10.58, 10.539], [3.499, 0.689, 10.076], [4.894, 7.637, 10.603], [8.304, 10.082, 6.617], [10.779, 5.452, 5.426], [3.207, 2.599, 5.848], [8.502, 2.639, 0.823], [3.637, 8.174, 3.208], [9.5, 8.407, 4.632], [5.838, 11.25, 7.541], [7.13, 1.587, 6.139], [6.619, 1.208, 10.154], [1.292, 0.263, 2.416], [0.98, 7.036, 10.033], [8.69, 10.747, 10.832], [4.076, 4.355, 2.704], [5.667, 1.407, 1.852], [11.029, 0.877, 0.462], [8.491, 10.957, 2.911], [3.241, 1.987, 2.922], [3.378, 0.468, 7.164], [1.71, 9.278, 8.011], [4.143, 9.854, 5.246], [5.283, 3.811, 10.943], [10.669, 9.116, 9.333], [2.059, 4.778, 5.067], [7.696, 4.207, 6.396], [1.99, 2.451, 0.487], [4.01, 9.646, 8.821], [10.544, 3.406, 2.248], [6.538, 3.8, 2.15], [8.741, 5.748, 3.53], [5.772, 6.886, 8.258], [0.961, 6.288, 3.34], [0.77, 0.217, 6.698], [0.467, 5.291, 0.746], [8.466, 2.787, 4.149], [6.867, 8.96, 9.306], [1.481, 7.226, 5.808], [4.952, 1.051, 4.556], [6.381, 9.712, 1.19], [5.894, 3.415, 4.796], [10.422, 9.349, 0.929], [10.392, 0.363, 8.992], [2.919, 5.496, 10.982], [1.53, 9.544, 4.808], [5.171, 2.834, 7.687]], "Si": [[6.23, 7.524, 9.677], [7.413, 2.996, 5.378], [1.765, 3.279, 5.645], [10.777, 7.524, 9.42], [0.909, 5.982, 4.934], [1.338, 5.529, 10.675], [8.644, 5.812, 10.68]], "Ta": [[10.6, 10.558, 10.675], [7.52, 7.187, 3.908], [2.577, 10.888, 8.663], [3.032, 8.344, 4.917], [2.072, 0.543, 0.7], [5.042, 1.389, 6.548], [8.674, 10.057, 4.758], [0.099, 1.563, 7.753], [4.967, 2.688, 3.16]]}}, "run_times": ["melt and quench on the learned potential PET-MAD-S 1.6 (with VASP's single points, to correct its pressure), 6 runs (99 to 104 atoms): 5,934 to 18,921 s each on 4 vCPUs (AMD EPYC).", "r²SCAN+rVV10 relaxation in VASP, 6 runs (99 to 104 atoms): 708 to 1,918 s each on 16 vCPUs (AMD EPYC, Intel Xeon).", "r²SCAN response to a field in VASP, 4 runs (99 to 102 atoms): 2,099 to 3,926 s each on 16 vCPUs (AMD EPYC).", "r²SCAN+rVV10 force constants in VASP, 4 runs (99 to 102 atoms): 830 to 1,590 s each on 16 vCPUs (AMD EPYC, Intel Xeon).", "r²SCAN+rVV10 elastic constants in VASP, 6 runs (99 to 104 atoms): 1,556 to 3,344 s each on 16 vCPUs (AMD EPYC, Intel Xeon).", "HSE06 levels in VASP, 4 runs (99 to 102 atoms): 314 to 692 s each on 16 vCPUs (AMD EPYC, Intel Xeon).", "r²SCAN optical spectrum in VASP, 4 runs (99 to 102 atoms): 845 to 1,421 s each on 16 vCPUs (AMD EPYC, Intel Xeon).", "r²SCAN response to a field in VASP (again, by damped steps, as the Born charges had missed their sum rule) (102 atoms): 3,225 s on 16 vCPUs (AMD EPYC)."]}